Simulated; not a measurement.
{"formula": "KFePO4", "space_group": "P2_1/c", "property": "magnetic ground state among collinear orders", "method": {"name": "r²SCAN+U (U = 2.5 eV on Fe)", "program": "dft", "known_error": "On oxides and halides with a U in our tests, it told rightly whether a magnet has a net moment or is an antiferromagnet in 158 of 184, missed measured ordered moments by 0.3 μB on average, and gave an order to 10 of 11 that really have none. Its competing phases and elements may have used any of our builds. Put on one zero, their energies agreed within 0.13 meV per atom in nine of ten, but about one magnetic run in fifty ended in another state."}, "notes": ["The moments are spins alone, and a site's is that within a sphere whose radius is about 0.4 of its atom's shortest bond.", "A label such as Fe1 counts that element's sites, in the structure's order.", "In our tests on oxides, the gap in r²SCAN with a U missed measured ones by 0.5 eV on average, and was about as often too wide as too narrow."], "caution": "Some of these results are doubtful; see the notes after them.", "values": {"magnetic_order": "ferrimagnetic", "kind_of_order_is_decided_in_this_method": true, "net_moment_μB_per_formula_unit": 0.0, "site_moments_μB": {"Fe1": 3.34, "Fe2": -3.38, "O1": 0.04, "O6": -0.04, "O7": -0.04, "O8": -0.03}, "list_of_orders": [{"order": "the ground state's order (spins opposed in none of the Fe1–Fe1 pairs at 3.40 Å, all of the Fe1–Fe2 pairs at 3.58 Å, none of the Fe2–Fe2 pairs at 3.73 Å, all of the Fe1–Fe2 pairs at 5.69 Å and none of the Fe2–Fe2 pairs at 5.77 Å)", "energy_meV_per_magnetic_atom": -7.3}, {"order": "spins opposed in none of the Fe1–Fe1 pairs at 3.40 Å, all of the Fe1–Fe2 pairs at 3.58 Å, none of the Fe2–Fe2 pairs at 3.73 Å, none of the Fe1–Fe2 pairs at 5.69 Å and all of the Fe2–Fe2 pairs at 5.77 Å", "energy_meV_per_magnetic_atom": -6.9}, {"order": "spins opposed in none of the Fe1–Fe1 pairs at 3.40 Å, all of the Fe1–Fe2 pairs at 3.58 Å, all of the Fe2–Fe2 pairs at 3.73 Å, half of the Fe1–Fe2 pairs at 5.69 Å and all of the Fe2–Fe2 pairs at 5.77 Å", "energy_meV_per_magnetic_atom": -6.8}, {"order": "spins opposed in all of the Fe1–Fe1 pairs at 3.40 Å, all of the Fe1–Fe2 pairs at 3.58 Å, none of the Fe2–Fe2 pairs at 3.73 Å, none of the Fe1–Fe2 pairs at 5.69 Å and all of the Fe2–Fe2 pairs at 5.77 Å", "energy_meV_per_magnetic_atom": -6.4}, {"order": "parallel spins", "energy_meV_per_magnetic_atom": 0}]}, "structure": {"cell": {"a": 9.632, "b": 8.683, "c": 11.035, "beta": 116.62}, "sites": [["K", "4e", 0.0323, 0.0041, 0.3422], ["K", "4e", 0.437, 0.5262, 0.1735], ["Fe", "4e", 0.1498, 0.6278, 0.5594], ["Fe", "4e", 0.3486, 0.1526, 0.9563], ["P", "4e", 0.1946, 0.191, 0.1491], ["P", "4e", 0.3017, 0.7179, 0.371], ["O", "4e", 0.0391, 0.1073, 0.1171], ["O", "4e", 0.1699, 0.1566, 0.5768], ["O", "4e", 0.185, 0.7082, 0.7371], ["O", "4e", 0.2631, 0.7286, 0.9854], ["O", "4e", 0.2827, 0.0742, 0.0982], ["O", "4e", 0.2867, 0.5413, 0.3524], ["O", "4e", 0.29, 0.2014, 0.3041], ["O", "4e", 0.4689, 0.7336, 0.9029]], "relaxed_in": "r²SCAN+U (U = 2.5 eV on Fe)", "starting_structure": "a calculated one from the Materials Project"}, "ground_state": {"method": "r²SCAN+U", "program": "dft", "energy_above_hull_meV_per_atom": 0}, "notes_on_the_results": {"notes": ["By their coarse meshes of k-points, the list's energies can be several meV off.", "The lowest calculated mixture of competing phases rests on the fitted energy of Fe, with which that metal's compounds are usually off by 0.1 eV for each of its atoms, and seldom by over 0.3. Alloys and other metal-rich compounds of Fe are left out in r²SCAN+U, and one of them might lower the mixture.", "Its opposed Fe moments are equal, as in an antiferromagnet, and it counts as ferrimagnetic only because no symmetry relates their sites. Spins are parallel out to 3.40 Å, and opposed in all of the Fe1–Fe2 pairs at 3.58 Å and in none of the Fe2–Fe2 pairs at 3.73 Å.", "This is the lowest state found from 53 collinear starts. The list's distances and energies, per Fe, are from rougher runs with fewer k-points, on the structure relaxed from parallel spins. With the full k-points, and relaxed only where that promised a gain, this state lies 7.3 meV per Fe below parallel spins. Relaxing this order promised next to no gain, so its structure is the one to which the parallel start relaxed. The list leaves out further states, from −6.7 up.", "The electrons with a U may settle in several states, and this is the lowest that a search found in this cell."]}}